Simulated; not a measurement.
{"formula": "Sc2RhZn3", "space_group": "R-3m", "property": "optical response and colour of a metal", "method": {"name": "r²SCAN", "program": "dft", "known_error": "In our tests on 21 metals, its reflectance near 633 nm missed the measured one by 4 percentage points in the median, but by 19 to 28 in copper, TiN and AuAl₂, and in an earlier test by 38 in VN."}, "notes": ["The spectrum is that of independent particles, without local fields or spin–orbit coupling. The free electrons' damping isn't calculated, but taken as 0.1 eV. The transitions between bands are smeared by 0.1 eV, and their lifetimes, which would smooth peaks and dips, are left out.", "A reflectance is a flat surface's at normal incidence, and the colour is that of its mirror reflection in daylight. They and ε are means over polarisations. The film is free-standing and has that mean ε, and the sunlight is AM1.5G. The sphere is far smaller than the wavelength, and a value for a range is a mean over photon energy. The dip is the lowest clear local minimum from 390 to 750 nm, and its place is only rough.", "The lowest plasmon is taken as the first energy at which ε₁ rises through zero with an ε₂ under 2, or under 5 if that zero is sharp. The strongest peak of energy loss can lie far higher. Over 8 eV ε₁ often grazes zero, so the plasmon can be many eV wide, and another zero could have counted. Its energy hasn't been tested against measurement."], "structure": {"cell": {"a": 5.1, "c": 12.97}, "sites": [["Sc", "6c", 0, 0, 0.3747], ["Rh", "3a", 0, 0, 0], ["Zn", "9d", 0.5, 0, 0.5]], "relaxed_in": "r²SCAN", "starting_structure": "a calculated one from the Alexandria database"}, "values": {"unscreened_plasma_energy_of_free_electrons_eV": 4.6, "least_unscreened_plasma_energy_over_polarisations_eV": 4.24, "polarisation_of_plasmon_and_onset": "across c", "lowest_plasmon_eV": 13.59, "interband_onset_eV": null, "reflectance_percent": {"450 nm": 45, "550 nm": 54, "633 nm": 57, "650 nm": 56}, "permittivity_at_633_nm": {"ε1": -4.1, "ε2": 18}, "dip_in_reflectance": {"wavelength_nm": 460, "reflectance_percent": 44}, "interband_ε2": {"0.5 eV": 69, "0.75 eV": 36, "1 eV": 25, "1.25 eV": 20, "1.5 eV": 17, "2 eV": 17, "3 eV": 13, "5 eV": 7.5}, "plasmonic_quality_−ε1/ε2_at_633_nm": 0.22, "colour_CIELAB": {"L*": 78, "a*": 1, "b*": 8, "C*": 8}, "sunlight_absorbed_by_an_opaque_piece_percent": 39, "daylight_through_a_10_nm_film_percent": 30, "width_of_hyperbolic_range_eV": 0.0, "absorption_of_a_small_sphere_in_water_um2_per_um3": {"400 to 700 nm": 19, "700 to 1350 nm": 6.8}, "mean_interband_ε2_from_800_to_2500_nm": 29}, "ground_state": {"method": "r²SCAN", "program": "dft", "energy_above_hull_meV_per_atom": 44, "magnetic_order": "none"}, "notes_on_the_results": {"notes": ["The free electrons' plasma energy is 4.60 eV (4.8 across c and 4.2 along c). The plasmon is given for light polarised across c, where the crystal conducts best. That polarisation's ε₁ first rises through zero at 2.50 eV, but with an ε₂ of 9.5 that is too damped to count as a plasmon. The lowest zero that is sharp, or has little loss, is the plasmon at 13.59 eV.", "Up to 8 eV, the mean ε₂ of the transitions between bands has a local peak of 8.6 at 5.8 eV. For light polarised across c, the ε₂ of the transitions between bands is already over 1 at 0.3 eV, the lowest energy that is looked at, so no onset is given. A clear window, in which it stays under 1 just above the plasmon, is looked for only where the plasmon lies under 5 eV.", "At 633 nm, depending on the polarisation, it reflects 55% across c and 61% along c, a contrast of 6 points.", "Between 0.5 and 5 eV, a small sphere of it in water absorbs with its most prominent peak at 4.52 eV, where its cross-section for each volume is 67 μm² per μm³ and ε is −1.9 + 4.7i for the polarisation that absorbs most. The sphere's plasmon needs ε₁ near −3.5 and a small ε₂.", "From 2.50 eV to 3.07 eV, ε₁ is negative for one polarisation and positive for another, and that is the widest of several such stretches. But to count as hyperbolic it has to be larger in size than ε₂ in both, and no such range is 0.05 eV wide. Within that stretch it comes nearest at 2.76 eV, where ε is 2.9 + 12i across c and −3.6 + 12i along c."]}, "run_times": {"this_property": ["r²SCAN single point with independent-particle optics (6 atoms, 9×9×9 k-mesh, 84 bands, k·p interpolation between the k-points): 52 s on 4 vCPUs (AMD EPYC)."]}}